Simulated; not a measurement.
{"formula": "ScMg3Pt4", "space_group": "Pmma", "property": "orbital make-up of the electronic states", "method": {"name": "r²SCAN, with Löwdin's projections of the states", "program": "our DFT code", "known_error": "In our tests on 61 crystals, our DFT code and VASP agreed within 0.05 eV on a centre and 1 point on a share nine times in ten, but another choice of orbitals often changes a share by 10 to 60% of itself, and typically moves a centre by 0.1 eV, or by 0.3 for an early metal's d and 0.7 for a metal's p."}, "notes": ["Our DFT code projects the states on free atoms' orbitals, made orthogonal by Löwdin's method, and our own script averages over energy, so counts and shares are approximate.", "A shell's centre is the mean energy of the middle 80% of its filled states, over all its element's atoms, and its marks are the means around their 10% and 90% points. Its count includes its share of the bonds, so a formally empty shell has one too.", "Energies are from the Fermi level, and states are counted down to −12 eV, or −17 for Sc 3d. A shell may have gaps between its marks, so its centre is a mean and needn't be a level. Weight in a distant band can pull a mark far out, and the centre too.", "Densities of states are of both spins, and are converged to about 5%, except beside narrow peaks and in dips. Those at the Fermi level are averaged over about 0.1 eV, so beside a steep edge they take in its tail.", "The d shell of Sc is wide enough to take in part of the neighbours' states, so its weight in the filled states and at the Fermi level can be too high.", "These states are calculated without spin–orbit coupling, which would split Pt 5d."], "caution": "Some of these results are doubtful; see the notes after them.", "values": {"filled_shells": {"Sc 3d": {"electrons_per_atom": 1.9, "centre_eV": -3.1, "lower_mark_eV": -5.2, "upper_mark_eV": -0.5}, "Pt 5d": {"electrons_per_atom": 9.3, "centre_eV": -3.43, "lower_mark_eV": -4.9, "upper_mark_eV": -1.9}}, "states_at_the_fermi_level_per_eV_per_atom": 0.31, "mean_states_per_eV_per_atom_in_ranges_from_the_fermi_level": {"−1.5 to 0 eV": 0.33, "−0.3 to 0 eV": 0.31, "0 to 0.3 eV": 0.29, "0 to 1.5 eV": 0.36}, "shares_at_the_fermi_level_percent": {"Pt 5d": 27, "Sc 3d": 19, "the rest": 54}, "states_at_the_fermi_level_per_eV_per_atom_of_its_element": {"Sc 3d": 0.48, "Pt 5d": 0.17}}, "structure": {"cell": {"a": 9.257, "b": 5.979, "c": 4.647}, "sites": [["Sc", "2a", 0, 0, 0], ["Mg", "2b", 0, 0.5, 0], ["Mg", "2e", 0.25, 0, 0.4681], ["Mg", "2f", 0.25, 0.5, 0.4617], ["Pt", "4h", 0, 0.2535, 0.5], ["Pt", "4k", 0.25, 0.2541, 0.9592]], "relaxed_in": "r²SCAN", "starting_structure": "a calculated one from the Alexandria database"}, "ground_state": {"method": "r²SCAN", "program": "our DFT code", "energy_above_hull_meV_per_atom": 7, "magnetic_order": "none"}, "notes_on_the_results": {"notes": ["Within 1.5 eV of the Fermi level the density of states, per eV and atom and averaged over about 0.1 eV, is highest (0.46) at +1.00 eV. Within 1.5 eV of the Fermi level it is lowest (0.26) at +0.55 eV.", "The rest of the states lies in shells that aren't named, such as most elements' outer s, or in no orbital, as between the atoms. At the Fermi level it is so large that the named shells are a poor description. Most metals' empty p shells aren't projected on, so their neighbours' counts and shares take in part of that weight."]}, "run_times": {"this_property": ["Our DFT code, r²SCAN single point with density of states (16 atoms, 192 k-points, 1,078-point k-mesh for the density of states): 41 s on 16 vCPUs (AMD EPYC)."]}}